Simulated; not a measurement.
{"material": "amorphous Al₀.₈Ta₀.₂O₁.₂₄N₀.₃₁ on 4H-SiC", "family": "amorphous insulators on GaN and silicon carbide", "design": {"channel": "4H-SiC", "host": "Al", "guest": "Ta", "share": 0.2, "nitrogen": 0.2}, "what": "one periodic stack of amorphous Al₀.₈Ta₀.₂O₁.₂₄N₀.₃₁ and 4H-SiC(0001), with two interfaces", "formula": "Al35Ta9C120H24N16O63Si120", "method": "Quenched from the melt with the learned potential PET-MAD, and partly relaxed in r²SCAN with the channel's inner planes held. The barriers use this stack's line-up, HSE06 edges for the channel, and dielectric-dependent PBE0 edges for the vibrating glass. The channel is two mirrored halves, whose backs are capped with hydrogen and face each other across a gap.", "check_against_measurements": {"summary": "Barriers for holes were compared with 18 photoemission values from three groups, mostly of simple oxides on GaN. A change of insulator within one group's values was 0.63 eV off, against 1.03 eV for predicting no change, but among the metal oxides alone it was hardly better than predicting no change. Barriers for electrons failed the same check (1.6 eV off, no better than no change), and oxynitrides, the interface's own dipole and the other properties are unchecked.", "properties": {"barrier for holes": {"bar": "missed, with an error in a change of 0.63 eV, where 0.5 was allowed and predicting no change gives 1.03", "least_change_taken_as_resolved": "0.65 eV"}}, "failed": {"barrier for electrons": "an error in a change of 1.63 eV, against a bar of 0.50 and 1.60 for predicting no change"}}, "known_limit": "Against 12 measured cases on GaN and SiC, ten of this method's conduction edges were within about 0.8 eV, as often high as low. MgO's was about 3 eV too low, and that of an oxide of Al and Ti 1.5 eV too high. So a change in the barrier for electrons between insulators was no better than predicting none.", "caveats": ["By our own rule, a cell is partly crystallised if its cations' strongest Bragg peak is over half a perfect crystal's. Glassy ones have 0.15 to 0.4 of it, and some lie between.", "The hybrid's gaps of these glasses can miss those of real films by about 2 eV either way. Silica's is 9.9 eV against a measured 8.9 (Afanas'ev and Stesmans, 2000), and MgO's barriers on GaN are 2.3 eV for holes and 0.1 for electrons, against a measured 1.2 and 2.8 (Supardan and colleagues, 2019)."], "against_photoemission": "This very pair wasn't compared. In the check's Al₂O₃ on 4H-SiC, the insulator's conduction edge over the channel's valence edge is 0.82 eV below one group's measured value, and the barrier for holes is 0.71 eV above one group's measured value. Nitrogen moves the valence edge, and this design may miss by another amount.", "quench_ps": 13.8, "partly_crystallised": false, "strongest_bragg_peak_of_the_cations": 0.25, "barriers_ev": {"electrons": 0.402, "holes": 2.267}, "r2scan_gap_at_one_k_point_ev": 1.984, "largest_force_left_ev_angstrom": 0.052, "structure_from_learned_potential": {"lattice_angstrom": [[9.228, 5.328, 0.0], [-9.228, 5.328, 0.0], [0.0, 0.0, 44.969]], "sites_fractional": [["Si", 0.9981, 0.501, 0.6092], ["Si", 0.168, 0.8384, 0.61], ["Si", 0.9984, 0.0014, 0.609], ["Si", 0.1656, 0.3364, 0.6089], ["Si", 0.331, 0.6691, 0.6091], ["Si", 0.3286, 0.1651, 0.61], ["Si", 0.5004, 0.4996, 0.6092], ["Si", 0.665, 0.8364, 0.6092], ["Si", 0.4975, 0.0003, 0.6096], ["Si", 0.6701, 0.3358, 0.6107], ["Si", 0.8319, 0.6702, 0.61], ["Si", 0.8323, 0.169, 0.6089], ["C", 0.1643, 0.6688, 0.5957], ["C", 0.3325, 0.0023, 0.5952], ["C", 0.1652, 0.1684, 0.5955], ["C", 0.335, 0.5033, 0.5958], ["C", 0.4975, 0.8337, 0.5952], ["C", 0.4999, 0.3313, 0.5967], ["C", 0.6652, 0.6683, 0.5955], ["C", 0.8335, 0.0031, 0.5952], ["C", 0.6654, 0.1686, 0.5959], ["C", 0.8325, 0.5025, 0.596], ["C", 1.0, 0.8349, 0.5958], ["C", 0.9978, 0.3348, 0.5949], ["Si", 0.1661, 0.6672, 0.5535], ["Si", 0.3332, 0.0004, 0.5535], ["Si", 0.1663, 0.1668, 0.5535], ["Si", 0.3341, 0.5011, 0.5535], ["Si", 0.4993, 0.833, 0.5534], ["Si", 0.5001, 0.3324, 0.5539], ["Si", 0.6662, 0.667, 0.5536], ["Si", 0.8336, 0.0008, 0.5533], ["Si", 0.6662, 0.1673, 0.5536], ["Si", 0.8331, 0.5003, 0.5537], ["Si", 0.0, 0.8333, 0.5536], ["Si", 0.9993, 0.3332, 0.5532], ["C", 0.1667, 0.5, 0.5395], ["C", 0.3333, 0.8333, 0.5395], ["C", 0.1667, 1.0, 0.5395], ["C", 0.3333, 0.3333, 0.5395], ["C", 0.5, 0.6667, 0.5395], ["C", 0.5, 0.1667, 0.5395], ["C", 0.6667, 0.5, 0.5395], ["C", 0.8333, 0.8333, 0.5395], ["C", 0.6667, 1.0, 0.5395], ["C", 0.8333, 0.3333, 0.5395], ["C", 0.0, 0.6667, 0.5395], ["C", 0.0, 0.1667, 0.5395], ["Si", 0.1667, 0.5, 0.4974], ["Si", 0.3333, 0.8333, 0.4974], ["Si", 0.1667, 1.0, 0.4974], ["Si", 0.3333, 0.3333, 0.4974], ["Si", 0.5, 0.6667, 0.4974], ["Si", 0.5, 0.1667, 0.4974], ["Si", 0.6667, 0.5, 0.4974], ["Si", 0.8333, 0.8333, 0.4974], ["Si", 0.6667, 1.0, 0.4974], ["Si", 0.8333, 0.3333, 0.4974], ["Si", 0.0, 0.6667, 0.4974], ["Si", 0.0, 0.1667, 0.4974], ["C", 0.1667, 0.6667, 0.4834], ["C", 0.3333, 0.0, 0.4834], ["C", 0.1667, 0.1667, 0.4834], ["C", 0.3333, 0.5, 0.4834], ["C", 0.5, 0.8333, 0.4834], ["C", 0.5, 0.3333, 0.4834], ["C", 0.6667, 0.6667, 0.4834], ["C", 0.8333, 0.0, 0.4834], ["C", 0.6667, 0.1667, 0.4834], ["C", 0.8333, 0.5, 0.4834], ["C", 0.0, 0.8333, 0.4834], ["C", 0.0, 0.3333, 0.4834], ["Si", 0.1667, 0.6667, 0.4414], ["Si", 0.3333, 0.0, 0.4414], ["Si", 0.1667, 0.1667, 0.4414], ["Si", 0.3333, 0.5, 0.4414], ["Si", 0.5, 0.8333, 0.4414], ["Si", 0.5, 0.3333, 0.4414], ["Si", 0.6667, 0.6667, 0.4414], ["Si", 0.8333, 0.0, 0.4414], ["Si", 0.6667, 0.1667, 0.4414], ["Si", 0.8333, 0.5, 0.4414], ["Si", 0.0, 0.8333, 0.4414], ["Si", 0.0, 0.3333, 0.4414], ["C", 1.0, 0.5, 0.4275], ["C", 0.1667, 0.8333, 0.4275], ["C", 0.0, 0.0, 0.4275], ["C", 0.1667, 0.3333, 0.4275], ["C", 0.3333, 0.6667, 0.4275], ["C", 0.3333, 0.1667, 0.4275], ["C", 0.5, 0.5, 0.4275], ["C", 0.6667, 0.8333, 0.4275], ["C", 0.5, 1.0, 0.4275], ["C", 0.6667, 0.3333, 0.4275], ["C", 0.8333, 0.6667, 0.4275], ["C", 0.8333, 0.1667, 0.4275], ["Si", 1.0, 0.5, 0.3854], ["Si", 0.1667, 0.8333, 0.3854], ["Si", 0.0, 0.0, 0.3854], ["Si", 0.1667, 0.3333, 0.3854], ["Si", 0.3333, 0.6667, 0.3854], ["Si", 0.3333, 0.1667, 0.3854], ["Si", 0.5, 0.5, 0.3854], ["Si", 0.6667, 0.8333, 0.3854], ["Si", 0.5, 1.0, 0.3854], ["Si", 0.6667, 0.3333, 0.3854], ["Si", 0.8333, 0.6667, 0.3854], ["Si", 0.8333, 0.1667, 0.3854], ["C", 0.1667, 0.6667, 0.3714], ["C", 0.3333, 0.0, 0.3714], ["C", 0.1667, 0.1667, 0.3714], ["C", 0.3333, 0.5, 0.3714], ["C", 0.5, 0.8333, 0.3714], ["C", 0.5, 0.3333, 0.3714], ["C", 0.6667, 0.6667, 0.3714], ["C", 0.8333, 0.0, 0.3714], ["C", 0.6667, 0.1667, 0.3714], ["C", 0.8333, 0.5, 0.3714], ["C", 0.0, 0.8333, 0.3714], ["C", 0.0, 0.3333, 0.3714], ["H", 0.1667, 0.6667, 0.3476], ["H", 0.3333, 0.0, 0.3476], ["H", 0.1667, 0.1667, 0.3476], ["H", 0.3333, 0.5, 0.3476], ["H", 0.5, 0.8333, 0.3476], ["H", 0.5, 0.3333, 0.3476], ["H", 0.6667, 0.6667, 0.3476], ["H", 0.8333, 0.0, 0.3476], ["H", 0.6667, 0.1667, 0.3476], ["H", 0.8333, 0.5, 0.3476], ["H", 0.0, 0.8333, 0.3476], ["H", 0.0, 0.3333, 0.3476], ["Si", 0.999, 0.4979, 0.0002], ["Si", 0.1704, 0.8393, 0.0003], ["Si", 0.003, 0.0017, 0.9998], ["Si", 0.1639, 0.3345, 0.9994], ["Si", 0.3383, 0.667, 0.9977], ["Si", 0.3324, 0.1693, 0.9994], ["Si", 0.4972, 0.4974, 0.9995], ["Si", 0.6681, 0.8348, 0.9995], ["Si", 0.5019, 0.0054, 0.9992], ["Si", 0.6701, 0.338, 0.0005], ["Si", 0.8417, 0.6688, 0.9991], ["Si", 0.8324, 0.1658, 0.0009], ["C", 0.1694, 0.6675, 0.0118], ["C", 0.3357, 0.0035, 0.0142], ["C", 0.1663, 0.1682, 0.014], ["C", 0.3342, 0.5011, 0.0139], ["C", 0.5021, 0.8361, 0.0127], ["C", 0.5019, 0.3358, 0.0142], ["C", 0.6686, 0.6666, 0.0117], ["C", 0.8334, 0.9988, 0.0137], ["C", 0.6681, 0.1695, 0.0143], ["C", 0.836, 0.5024, 0.0144], ["C", 0.002, 0.8354, 0.0144], ["C", 0.9985, 0.3334, 0.0146], ["Si", 0.1675, 0.6666, 0.0551], ["Si", 0.3338, 0.0009, 0.0558], ["Si", 0.1667, 0.1668, 0.0557], ["Si", 0.3335, 0.5001, 0.0556], ["Si", 0.5003, 0.8338, 0.0553], ["Si", 0.5, 0.3338, 0.0559], ["Si", 0.6669, 0.6665, 0.0552], ["Si", 0.8332, 0.9995, 0.0559], ["Si", 0.6667, 0.1672, 0.056], ["Si", 0.8337, 0.5003, 0.0561], ["Si", 0.0004, 0.8339, 0.056], ["Si", 0.9998, 0.3334, 0.0561], ["C", 0.1667, 0.5, 0.0699], ["C", 0.3333, 0.8333, 0.0699], ["C", 0.1667, 1.0, 0.0699], ["C", 0.3333, 0.3333, 0.0699], ["C", 0.5, 0.6667, 0.0699], ["C", 0.5, 0.1667, 0.0699], ["C", 0.6667, 0.5, 0.0699], ["C", 0.8333, 0.8333, 0.0699], ["C", 0.6667, 1.0, 0.0699], ["C", 0.8333, 0.3333, 0.0699], ["C", 0.0, 0.6667, 0.0699], ["C", 0.0, 0.1667, 0.0699], ["Si", 0.1667, 0.5, 0.112], ["Si", 0.3333, 0.8333, 0.112], ["Si", 0.1667, 1.0, 0.112], ["Si", 0.3333, 0.3333, 0.112], ["Si", 0.5, 0.6667, 0.112], ["Si", 0.5, 0.1667, 0.112], ["Si", 0.6667, 0.5, 0.112], ["Si", 0.8333, 0.8333, 0.112], ["Si", 0.6667, 1.0, 0.112], ["Si", 0.8333, 0.3333, 0.112], ["Si", 0.0, 0.6667, 0.112], ["Si", 0.0, 0.1667, 0.112], ["C", 0.1667, 0.6667, 0.126], ["C", 0.3333, 0.0, 0.126], ["C", 0.1667, 0.1667, 0.126], ["C", 0.3333, 0.5, 0.126], ["C", 0.5, 0.8333, 0.126], ["C", 0.5, 0.3333, 0.126], ["C", 0.6667, 0.6667, 0.126], ["C", 0.8333, 0.0, 0.126], ["C", 0.6667, 0.1667, 0.126], ["C", 0.8333, 0.5, 0.126], ["C", 0.0, 0.8333, 0.126], ["C", 0.0, 0.3333, 0.126], ["Si", 0.1667, 0.6667, 0.168], ["Si", 0.3333, 0.0, 0.168], ["Si", 0.1667, 0.1667, 0.168], ["Si", 0.3333, 0.5, 0.168], ["Si", 0.5, 0.8333, 0.168], ["Si", 0.5, 0.3333, 0.168], ["Si", 0.6667, 0.6667, 0.168], ["Si", 0.8333, 0.0, 0.168], ["Si", 0.6667, 0.1667, 0.168], ["Si", 0.8333, 0.5, 0.168], ["Si", 0.0, 0.8333, 0.168], ["Si", 0.0, 0.3333, 0.168], ["C", 1.0, 0.5, 0.1819], ["C", 0.1667, 0.8333, 0.1819], ["C", 0.0, 0.0, 0.1819], ["C", 0.1667, 0.3333, 0.1819], ["C", 0.3333, 0.6667, 0.1819], ["C", 0.3333, 0.1667, 0.1819], ["C", 0.5, 0.5, 0.1819], ["C", 0.6667, 0.8333, 0.1819], ["C", 0.5, 1.0, 0.1819], ["C", 0.6667, 0.3333, 0.1819], ["C", 0.8333, 0.6667, 0.1819], ["C", 0.8333, 0.1667, 0.1819], ["Si", 1.0, 0.5, 0.224], ["Si", 0.1667, 0.8333, 0.224], ["Si", 0.0, 0.0, 0.224], ["Si", 0.1667, 0.3333, 0.224], ["Si", 0.3333, 0.6667, 0.224], ["Si", 0.3333, 0.1667, 0.224], ["Si", 0.5, 0.5, 0.224], ["Si", 0.6667, 0.8333, 0.224], ["Si", 0.5, 1.0, 0.224], ["Si", 0.6667, 0.3333, 0.224], ["Si", 0.8333, 0.6667, 0.224], ["Si", 0.8333, 0.1667, 0.224], ["C", 0.1667, 0.6667, 0.238], ["C", 0.3333, 0.0, 0.238], ["C", 0.1667, 0.1667, 0.238], ["C", 0.3333, 0.5, 0.238], ["C", 0.5, 0.8333, 0.238], ["C", 0.5, 0.3333, 0.238], ["C", 0.6667, 0.6667, 0.238], ["C", 0.8333, 0.0, 0.238], ["C", 0.6667, 0.1667, 0.238], ["C", 0.8333, 0.5, 0.238], ["C", 0.0, 0.8333, 0.238], ["C", 0.0, 0.3333, 0.238], ["H", 0.1667, 0.6667, 0.2618], ["H", 0.3333, 0.0, 0.2618], ["H", 0.1667, 0.1667, 0.2618], ["H", 0.3333, 0.5, 0.2618], ["H", 0.5, 0.8333, 0.2618], ["H", 0.5, 0.3333, 0.2618], ["H", 0.6667, 0.6667, 0.2618], ["H", 0.8333, 0.0, 0.2618], ["H", 0.6667, 0.1667, 0.2618], ["H", 0.8333, 0.5, 0.2618], ["H", 0.0, 0.8333, 0.2618], ["H", 0.0, 0.3333, 0.2618], ["O", 0.7069, 0.4325, 0.8146], ["O", 0.8355, 0.5246, 0.7022], ["O", 0.6895, 0.9788, 0.7418], ["Al", 0.2887, 0.2573, 0.8333], ["Al", 0.8055, 0.1939, 0.8878], ["Al", 0.5064, 0.1823, 0.9498], ["O", 0.9655, 0.2865, 0.8009], ["O", 0.3287, 0.6341, 0.8043], ["Al", 0.3038, 0.6468, 0.7651], ["O", 0.998, 0.4892, 0.6462], ["N", 0.115, 0.0989, 0.8239], ["O", 0.7571, 0.7216, 0.8543], ["Al", 0.4208, 0.0133, 0.7837], ["Al", 0.6688, 0.7978, 0.8348], ["N", 0.8739, 0.8534, 0.9117], ["O", 0.3647, 0.6726, 0.9617], ["O", 0.1854, 0.7222, 0.6949], ["Al", 0.6519, 0.2897, 0.7848], ["Ta", 0.1813, 0.6537, 0.8987], ["N", 0.3455, 0.1883, 0.9619], ["O", 0.3514, 0.4444, 0.8482], ["O", 0.9653, 0.1798, 0.918], ["O", 0.5072, 0.8014, 0.8492], ["N", 0.0367, 0.6822, 0.9162], ["Al", 0.8529, 0.3301, 0.6707], ["O", 0.3741, 0.7973, 0.9048], ["O", 0.9775, 0.4735, 0.9632], ["Al", 0.3282, 0.761, 0.8317], ["Al", 0.9425, 0.7839, 0.7612], ["Al", 0.0024, 0.6917, 0.7002], ["O", 0.512, 0.4806, 0.6455], ["O", 0.9969, 0.99, 0.6457], ["O", 0.2753, 0.9946, 0.703], ["Ta", 0.845, 0.9813, 0.9356], ["N", 0.1568, 0.3389, 0.962], ["O", 0.8402, 0.1604, 0.9644], ["Al", 0.7315, 0.1653, 0.7367], ["Al", 0.8204, 0.8364, 0.6696], ["Al", 0.5801, 0.285, 0.8426], ["N", 0.4679, 0.6605, 0.7467], ["O", 0.6704, 0.342, 0.9636], ["N", 0.9892, 0.9842, 0.9614], ["Al", 0.4487, 0.4709, 0.8829], ["Ta", 0.4635, 0.5382, 0.7158], ["Al", 0.8645, 0.0122, 0.7315], ["N", 0.2954, 0.4979, 0.6953], ["O", 0.2915, 0.8923, 0.8141], ["N", 0.4955, 0.9853, 0.6472], ["O", 0.8667, 0.6632, 0.9631], ["O", 0.6964, 0.9987, 0.8992], ["N", 0.8163, 0.6717, 0.648], ["N", 0.9427, 0.2128, 0.7388], ["O", 0.4831, 0.8693, 0.6968], ["Al", 0.3394, 0.1653, 0.8941], ["Ta", 0.6559, 0.996, 0.6706], ["O", 0.7797, 0.9724, 0.8223], ["O", 0.6941, 0.2518, 0.8666], ["Al", 0.1127, 0.2947, 0.8936], ["O", 0.8091, 0.3637, 0.7572], ["O", 0.1891, 0.6693, 0.8574], ["O", 0.9759, 0.7916, 0.8005], ["O", 0.2867, 0.0747, 0.7769], ["Ta", 0.0579, 0.8671, 0.9324], ["Al", 0.9877, 0.322, 0.9454], ["O", 0.1671, 0.3543, 0.6441], ["Al", 0.3051, 0.3222, 0.9464], ["Ta", 0.6705, 0.5141, 0.6702], ["Al", 0.1518, 0.9555, 0.8076], ["Al", 0.7142, 0.464, 0.7377], ["O", 0.6982, 0.3572, 0.6487], ["O", 0.5804, 0.4215, 0.8701], ["O", 0.5817, 0.1252, 0.7608], ["O", 0.7812, 0.6139, 0.764], ["O", 0.0564, 0.7508, 0.7385], ["O", 0.5087, 0.2121, 0.9114], ["Al", 0.975, 0.3558, 0.766], ["Al", 0.677, 0.3583, 0.8966], ["O", 0.0215, 0.3814, 0.6907], ["Ta", 0.9571, 0.1421, 0.8266], ["O", 0.3061, 0.6681, 0.6462], ["O", 0.8154, 0.971, 0.6937], ["O", 0.5707, 0.4226, 0.7097], ["O", 0.7245, 0.1913, 0.6973], ["Al", 0.5392, 0.829, 0.8897], ["O", 0.1694, 0.8557, 0.9644], ["N", 0.3577, 0.8421, 0.7562], ["O", 0.6065, 0.651, 0.8082], ["O", 0.6664, 0.828, 0.9606], ["O", 0.1453, 0.4885, 0.7531], ["O", 0.1317, 0.461, 0.9077], ["O", 0.1971, 0.9982, 0.9063], ["O", 0.4806, 0.4971, 0.9614], ["Al", 0.4176, 0.5324, 0.8126], ["O", 0.6464, 0.6682, 0.6925], ["O", 0.1871, 0.8563, 0.6467], ["O", 0.5579, 0.352, 0.7622], ["N", 0.9715, 0.2296, 0.8638], ["O", 0.8181, 0.1754, 0.6461], ["O", 0.5083, 0.0297, 0.9635], ["Al", 0.5129, 0.8457, 0.7352], ["O", 0.3017, 0.1487, 0.6465], ["Al", 0.2411, 0.8478, 0.7273], ["Al", 0.7621, 0.6172, 0.8059], ["Al", 0.5074, 0.6626, 0.9442], ["Ta", 0.1323, 0.3227, 0.7173], ["O", 0.7489, 0.5351, 0.9118], ["Al", 0.3693, 0.2657, 0.7664], ["Ta", 0.1603, 0.0276, 0.6755], ["O", 0.3774, 0.1844, 0.8543], ["O", 0.5365, 0.162, 0.8116], ["O", 0.3582, 0.3545, 0.7989], ["O", 0.9856, 0.8438, 0.6893], ["O", 0.9423, 0.9354, 0.7511], ["O", 0.126, 0.1604, 0.6978], ["Al", 0.3309, 0.831, 0.6672], ["Al", 0.7401, 0.6811, 0.8931], ["N", 0.6813, 0.8601, 0.6465], ["Al", 0.8688, 0.5251, 0.939], ["Al", 0.1696, 0.4958, 0.665], ["O", 0.3121, 0.3458, 0.7389], ["N", 0.5475, 0.6578, 0.9028], ["O", 0.8279, 0.3373, 0.9153], ["N", 0.2952, 0.3131, 0.9033]]}, "structure_after_r2scan": {"lattice_angstrom": [[9.228, 5.328, 0.0], [-9.228, 5.328, 0.0], [0.0, 0.0, 44.969]], "sites_fractional": [["Si", 0.9977, 0.4985, 0.6094], ["Si", 0.1681, 0.8362, 0.6098], ["Si", 0.9984, 0.9992, 0.609], ["Si", 0.165, 0.3345, 0.609], ["Si", 0.3306, 0.6663, 0.609], ["Si", 0.3284, 0.1634, 0.6098], ["Si", 0.4992, 0.4971, 0.6088], ["Si", 0.6646, 0.8339, 0.6091], ["Si", 0.4976, 0.998, 0.6095], ["Si", 0.6693, 0.3333, 0.61], ["Si", 0.831, 0.6675, 0.6097], ["Si", 0.8321, 0.1672, 0.6089], ["C", 0.1639, 0.6666, 0.5959], ["C", 0.3328, 0.0007, 0.5953], ["C", 0.1648, 0.1669, 0.5957], ["C", 0.3342, 0.501, 0.5957], ["C", 0.497, 0.8315, 0.5952], ["C", 0.4992, 0.3293, 0.5964], ["C", 0.6643, 0.666, 0.5954], ["C", 0.8334, 0.0014, 0.5953], ["C", 0.6651, 0.1664, 0.5958], ["C", 0.8326, 0.5007, 0.5959], ["C", 0.9998, 0.8328, 0.5959], ["C", 0.9975, 0.333, 0.595], ["Si", 0.1659, 0.6668, 0.5536], ["Si", 0.3333, 0.0002, 0.5535], ["Si", 0.1661, 0.1665, 0.5536], ["Si", 0.3341, 0.5008, 0.5535], ["Si", 0.4992, 0.8325, 0.5534], ["Si", 0.4999, 0.3319, 0.5537], ["Si", 0.666, 0.6666, 0.5535], ["Si", 0.8337, 0.0007, 0.5534], ["Si", 0.6661, 0.1668, 0.5536], ["Si", 0.8333, 0.5001, 0.5536], ["Si", 0.0001, 0.8329, 0.5536], ["Si", 0.9992, 0.3329, 0.5533], ["C", 0.1667, 0.5, 0.5395], ["C", 0.3333, 0.8333, 0.5395], ["C", 0.1667, 1.0, 0.5395], ["C", 0.3333, 0.3333, 0.5395], ["C", 0.5, 0.6667, 0.5395], ["C", 0.5, 0.1667, 0.5395], ["C", 0.6667, 0.5, 0.5395], ["C", 0.8333, 0.8333, 0.5395], ["C", 0.6667, 1.0, 0.5395], ["C", 0.8333, 0.3333, 0.5395], ["C", 0.0, 0.6667, 0.5395], ["C", 0.0, 0.1667, 0.5395], ["Si", 0.1667, 0.5, 0.4974], ["Si", 0.3333, 0.8333, 0.4974], ["Si", 0.1667, 1.0, 0.4974], ["Si", 0.3333, 0.3333, 0.4974], ["Si", 0.5, 0.6667, 0.4974], ["Si", 0.5, 0.1667, 0.4974], ["Si", 0.6667, 0.5, 0.4974], ["Si", 0.8333, 0.8333, 0.4974], ["Si", 0.6667, 1.0, 0.4974], ["Si", 0.8333, 0.3333, 0.4974], ["Si", 0.0, 0.6667, 0.4974], ["Si", 0.0, 0.1667, 0.4974], ["C", 0.1667, 0.6667, 0.4834], ["C", 0.3333, 0.0, 0.4834], ["C", 0.1667, 0.1667, 0.4834], ["C", 0.3333, 0.5, 0.4834], ["C", 0.5, 0.8333, 0.4834], ["C", 0.5, 0.3333, 0.4834], ["C", 0.6667, 0.6667, 0.4834], ["C", 0.8333, 0.0, 0.4834], ["C", 0.6667, 0.1667, 0.4834], ["C", 0.8333, 0.5, 0.4834], ["C", 0.0, 0.8333, 0.4834], ["C", 0.0, 0.3333, 0.4834], ["Si", 0.1667, 0.6667, 0.4414], ["Si", 0.3333, 0.0, 0.4414], ["Si", 0.1667, 0.1667, 0.4414], ["Si", 0.3333, 0.5, 0.4414], ["Si", 0.5, 0.8333, 0.4414], ["Si", 0.5, 0.3333, 0.4414], ["Si", 0.6667, 0.6667, 0.4414], ["Si", 0.8333, 0.0, 0.4414], ["Si", 0.6667, 0.1667, 0.4414], ["Si", 0.8333, 0.5, 0.4414], ["Si", 0.0, 0.8333, 0.4414], ["Si", 0.0, 0.3333, 0.4414], ["C", 1.0, 0.5, 0.4275], ["C", 0.1667, 0.8333, 0.4275], ["C", 0.0, 0.0, 0.4275], ["C", 0.1667, 0.3333, 0.4275], ["C", 0.3333, 0.6667, 0.4275], ["C", 0.3333, 0.1667, 0.4275], ["C", 0.5, 0.5, 0.4275], ["C", 0.6667, 0.8333, 0.4275], ["C", 0.5, 1.0, 0.4275], ["C", 0.6667, 0.3333, 0.4275], ["C", 0.8333, 0.6667, 0.4275], ["C", 0.8333, 0.1667, 0.4275], ["Si", 1.0, 0.5, 0.3854], ["Si", 0.1667, 0.8333, 0.3854], ["Si", 0.0, 0.0, 0.3854], ["Si", 0.1667, 0.3333, 0.3854], ["Si", 0.3333, 0.6667, 0.3854], ["Si", 0.3333, 0.1667, 0.3854], ["Si", 0.5, 0.5, 0.3854], ["Si", 0.6667, 0.8333, 0.3854], ["Si", 0.5, 1.0, 0.3854], ["Si", 0.6667, 0.3333, 0.3854], ["Si", 0.8333, 0.6667, 0.3854], ["Si", 0.8333, 0.1667, 0.3854], ["C", 0.1667, 0.6667, 0.3714], ["C", 0.3333, 0.0, 0.3714], ["C", 0.1667, 0.1667, 0.3714], ["C", 0.3333, 0.5, 0.3714], ["C", 0.5, 0.8333, 0.3714], ["C", 0.5, 0.3333, 0.3714], ["C", 0.6667, 0.6667, 0.3714], ["C", 0.8333, 0.0, 0.3714], ["C", 0.6667, 0.1667, 0.3714], ["C", 0.8333, 0.5, 0.3714], ["C", 0.0, 0.8333, 0.3714], ["C", 0.0, 0.3333, 0.3714], ["H", 0.1667, 0.6667, 0.3476], ["H", 0.3333, 0.0, 0.3476], ["H", 0.1667, 0.1667, 0.3476], ["H", 0.3333, 0.5, 0.3476], ["H", 0.5, 0.8333, 0.3476], ["H", 0.5, 0.3333, 0.3476], ["H", 0.6667, 0.6667, 0.3476], ["H", 0.8333, 0.0, 0.3476], ["H", 0.6667, 0.1667, 0.3476], ["H", 0.8333, 0.5, 0.3476], ["H", 0.0, 0.8333, 0.3476], ["H", 0.0, 0.3333, 0.3476], ["Si", 0.9984, 0.4959, 0.0004], ["Si", 0.1697, 0.8374, 0.0007], ["Si", 0.003, 0.0, 0.0003], ["Si", 0.1637, 0.3331, 0.9993], ["Si", 0.3374, 0.6662, 0.9981], ["Si", 0.3327, 0.1679, 0.9995], ["Si", 0.4967, 0.4961, 0.9999], ["Si", 0.667, 0.8331, 1.0], ["Si", 0.5015, 0.0041, 0.9995], ["Si", 0.6703, 0.337, 0.0008], ["Si", 0.8413, 0.6673, 0.9994], ["Si", 0.8321, 0.1643, 0.0012], ["C", 0.1683, 0.6658, 0.0118], ["C", 0.3351, 0.0017, 0.0144], ["C", 0.1666, 0.1673, 0.014], ["C", 0.3336, 0.4999, 0.014], ["C", 0.5016, 0.8352, 0.0129], ["C", 0.502, 0.3346, 0.0142], ["C", 0.6685, 0.6654, 0.0118], ["C", 0.833, 0.9975, 0.0138], ["C", 0.6683, 0.1686, 0.0144], ["C", 0.8359, 0.5011, 0.0144], ["C", 0.0016, 0.8337, 0.0146], ["C", 0.9985, 0.332, 0.0146], ["Si", 0.1672, 0.6662, 0.0552], ["Si", 0.3336, 0.0006, 0.0559], ["Si", 0.1668, 0.1666, 0.0557], ["Si", 0.3331, 0.4997, 0.0557], ["Si", 0.5002, 0.8338, 0.0554], ["Si", 0.5, 0.3335, 0.0559], ["Si", 0.6669, 0.6661, 0.0553], ["Si", 0.833, 0.9993, 0.056], ["Si", 0.6668, 0.1671, 0.056], ["Si", 0.8336, 0.5, 0.0562], ["Si", 0.0003, 0.8335, 0.0561], ["Si", 0.9998, 0.3331, 0.0562], ["C", 0.1667, 0.5, 0.0699], ["C", 0.3333, 0.8333, 0.0699], ["C", 0.1667, 1.0, 0.0699], ["C", 0.3333, 0.3333, 0.0699], ["C", 0.5, 0.6667, 0.0699], ["C", 0.5, 0.1667, 0.0699], ["C", 0.6667, 0.5, 0.0699], ["C", 0.8333, 0.8333, 0.0699], ["C", 0.6667, 1.0, 0.0699], ["C", 0.8333, 0.3333, 0.0699], ["C", 0.0, 0.6667, 0.0699], ["C", 0.0, 0.1667, 0.0699], ["Si", 0.1667, 0.5, 0.112], ["Si", 0.3333, 0.8333, 0.112], ["Si", 0.1667, 1.0, 0.112], ["Si", 0.3333, 0.3333, 0.112], ["Si", 0.5, 0.6667, 0.112], ["Si", 0.5, 0.1667, 0.112], ["Si", 0.6667, 0.5, 0.112], ["Si", 0.8333, 0.8333, 0.112], ["Si", 0.6667, 1.0, 0.112], ["Si", 0.8333, 0.3333, 0.112], ["Si", 0.0, 0.6667, 0.112], ["Si", 0.0, 0.1667, 0.112], ["C", 0.1667, 0.6667, 0.126], ["C", 0.3333, 0.0, 0.126], ["C", 0.1667, 0.1667, 0.126], ["C", 0.3333, 0.5, 0.126], ["C", 0.5, 0.8333, 0.126], ["C", 0.5, 0.3333, 0.126], ["C", 0.6667, 0.6667, 0.126], ["C", 0.8333, 0.0, 0.126], ["C", 0.6667, 0.1667, 0.126], ["C", 0.8333, 0.5, 0.126], ["C", 0.0, 0.8333, 0.126], ["C", 0.0, 0.3333, 0.126], ["Si", 0.1667, 0.6667, 0.168], ["Si", 0.3333, 0.0, 0.168], ["Si", 0.1667, 0.1667, 0.168], ["Si", 0.3333, 0.5, 0.168], ["Si", 0.5, 0.8333, 0.168], ["Si", 0.5, 0.3333, 0.168], ["Si", 0.6667, 0.6667, 0.168], ["Si", 0.8333, 0.0, 0.168], ["Si", 0.6667, 0.1667, 0.168], ["Si", 0.8333, 0.5, 0.168], ["Si", 0.0, 0.8333, 0.168], ["Si", 0.0, 0.3333, 0.168], ["C", 1.0, 0.5, 0.1819], ["C", 0.1667, 0.8333, 0.1819], ["C", 0.0, 0.0, 0.1819], ["C", 0.1667, 0.3333, 0.1819], ["C", 0.3333, 0.6667, 0.1819], ["C", 0.3333, 0.1667, 0.1819], ["C", 0.5, 0.5, 0.1819], ["C", 0.6667, 0.8333, 0.1819], ["C", 0.5, 1.0, 0.1819], ["C", 0.6667, 0.3333, 0.1819], ["C", 0.8333, 0.6667, 0.1819], ["C", 0.8333, 0.1667, 0.1819], ["Si", 1.0, 0.5, 0.224], ["Si", 0.1667, 0.8333, 0.224], ["Si", 0.0, 0.0, 0.224], ["Si", 0.1667, 0.3333, 0.224], ["Si", 0.3333, 0.6667, 0.224], ["Si", 0.3333, 0.1667, 0.224], ["Si", 0.5, 0.5, 0.224], ["Si", 0.6667, 0.8333, 0.224], ["Si", 0.5, 1.0, 0.224], ["Si", 0.6667, 0.3333, 0.224], ["Si", 0.8333, 0.6667, 0.224], ["Si", 0.8333, 0.1667, 0.224], ["C", 0.1667, 0.6667, 0.238], ["C", 0.3333, 0.0, 0.238], ["C", 0.1667, 0.1667, 0.238], ["C", 0.3333, 0.5, 0.238], ["C", 0.5, 0.8333, 0.238], ["C", 0.5, 0.3333, 0.238], ["C", 0.6667, 0.6667, 0.238], ["C", 0.8333, 0.0, 0.238], ["C", 0.6667, 0.1667, 0.238], ["C", 0.8333, 0.5, 0.238], ["C", 0.0, 0.8333, 0.238], ["C", 0.0, 0.3333, 0.238], ["H", 0.1667, 0.6667, 0.2618], ["H", 0.3333, 0.0, 0.2618], ["H", 0.1667, 0.1667, 0.2618], ["H", 0.3333, 0.5, 0.2618], ["H", 0.5, 0.8333, 0.2618], ["H", 0.5, 0.3333, 0.2618], ["H", 0.6667, 0.6667, 0.2618], ["H", 0.8333, 0.0, 0.2618], ["H", 0.6667, 0.1667, 0.2618], ["H", 0.8333, 0.5, 0.2618], ["H", 0.0, 0.8333, 0.2618], ["H", 0.0, 0.3333, 0.2618], ["O", 0.7068, 0.4219, 0.8133], ["O", 0.8363, 0.5124, 0.7009], ["O", 0.6902, 0.9697, 0.7417], ["Al", 0.2878, 0.246, 0.8331], ["Al", 0.8044, 0.183, 0.8879], ["Al", 0.5076, 0.181, 0.9499], ["O", 0.9616, 0.274, 0.8005], ["O", 0.3295, 0.6228, 0.8041], ["Al", 0.3034, 0.636, 0.7649], ["O", 0.9969, 0.4858, 0.6466], ["N", 0.1134, 0.0879, 0.8229], ["O", 0.751, 0.7231, 0.8576], ["Al", 0.4172, 0.001, 0.7835], ["Al", 0.6675, 0.7887, 0.835], ["N", 0.8714, 0.8457, 0.9134], ["O", 0.3627, 0.6706, 0.9621], ["O", 0.1847, 0.7115, 0.6941], ["Al", 0.649, 0.2772, 0.7844], ["Ta", 0.1777, 0.6449, 0.8981], ["N", 0.3468, 0.1866, 0.962], ["O", 0.352, 0.4348, 0.8479], ["O", 0.9615, 0.1739, 0.9177], ["O", 0.5027, 0.7895, 0.8488], ["N", 0.0333, 0.6737, 0.9162], ["Al", 0.8534, 0.3273, 0.6712], ["O", 0.3703, 0.7883, 0.9041], ["O", 0.9746, 0.468, 0.9633], ["Al", 0.3237, 0.7476, 0.8314], ["Al", 0.9404, 0.7727, 0.7597], ["Al", 0.002, 0.6817, 0.6991], ["O", 0.5096, 0.4765, 0.6453], ["O", 0.9965, 0.9846, 0.6458], ["O", 0.2768, 0.9846, 0.7026], ["Ta", 0.8447, 0.9762, 0.9367], ["N", 0.1551, 0.3345, 0.9618], ["O", 0.8396, 0.1573, 0.9646], ["Al", 0.7305, 0.1557, 0.7368], ["Al", 0.8247, 0.8338, 0.669], ["Al", 0.5784, 0.2745, 0.8425], ["N", 0.4684, 0.6515, 0.7468], ["O", 0.6724, 0.3424, 0.9636], ["N", 0.9896, 0.9808, 0.9619], ["Al", 0.4488, 0.4623, 0.8828], ["Ta", 0.4633, 0.5298, 0.7159], ["Al", 0.865, 0.0039, 0.7313], ["N", 0.2949, 0.4911, 0.6956], ["O", 0.2869, 0.8794, 0.8135], ["N", 0.4967, 0.9806, 0.6473], ["O", 0.8677, 0.6614, 0.9634], ["O", 0.6923, 0.9889, 0.8987], ["N", 0.8135, 0.6667, 0.6479], ["N", 0.9436, 0.2033, 0.7385], ["O", 0.4833, 0.8625, 0.6968], ["Al", 0.3379, 0.1561, 0.8944], ["Ta", 0.6561, 0.9912, 0.6706], ["O", 0.7765, 0.962, 0.8214], ["O", 0.6939, 0.2427, 0.8663], ["Al", 0.1111, 0.2861, 0.8935], ["O", 0.8071, 0.3511, 0.7563], ["O", 0.1824, 0.6578, 0.8567], ["O", 0.9691, 0.7749, 0.7993], ["O", 0.2834, 0.0622, 0.7762], ["Ta", 0.0552, 0.8584, 0.9326], ["Al", 0.9853, 0.3173, 0.9452], ["O", 0.1661, 0.3519, 0.6442], ["Al", 0.3044, 0.3185, 0.9464], ["Ta", 0.6672, 0.5065, 0.6694], ["Al", 0.1475, 0.9429, 0.8069], ["Al", 0.7117, 0.4486, 0.7363], ["O", 0.6946, 0.352, 0.6481], ["O", 0.58, 0.4118, 0.8695], ["O", 0.5806, 0.1122, 0.761], ["O", 0.7783, 0.6022, 0.7614], ["O", 0.0555, 0.7403, 0.7375], ["O", 0.5087, 0.2062, 0.9113], ["Al", 0.9743, 0.3453, 0.7658], ["Al", 0.6778, 0.3508, 0.8961], ["O", 0.0221, 0.3745, 0.6908], ["Ta", 0.9548, 0.1295, 0.8262], ["O", 0.3074, 0.6641, 0.6463], ["O", 0.8159, 0.9637, 0.6936], ["O", 0.5706, 0.4126, 0.7086], ["O", 0.7253, 0.1864, 0.6976], ["Al", 0.5361, 0.8191, 0.8894], ["O", 0.1691, 0.853, 0.9647], ["N", 0.3567, 0.8308, 0.7559], ["O", 0.6107, 0.6399, 0.8086], ["O", 0.664, 0.8252, 0.9611], ["O", 0.1446, 0.4775, 0.753], ["O", 0.1293, 0.453, 0.9072], ["O", 0.1942, 0.9894, 0.9063], ["O", 0.4789, 0.4942, 0.9619], ["Al", 0.42, 0.5222, 0.8125], ["O", 0.6457, 0.6597, 0.6929], ["O", 0.188, 0.8536, 0.6467], ["O", 0.5562, 0.3389, 0.7611], ["N", 0.971, 0.217, 0.8634], ["O", 0.8166, 0.1719, 0.6462], ["O", 0.5086, 0.0292, 0.9638], ["Al", 0.5133, 0.8364, 0.7351], ["O", 0.3034, 0.1462, 0.6465], ["Al", 0.2411, 0.8368, 0.7268], ["Al", 0.7605, 0.6025, 0.8026], ["Al", 0.5035, 0.6585, 0.9448], ["Ta", 0.132, 0.3142, 0.7171], ["O", 0.7438, 0.5258, 0.9123], ["Al", 0.3678, 0.2541, 0.766], ["Ta", 0.1631, 0.0201, 0.675], ["O", 0.3747, 0.1731, 0.8545], ["O", 0.5319, 0.1518, 0.8114], ["O", 0.3606, 0.344, 0.7987], ["O", 0.986, 0.8352, 0.6889], ["O", 0.9414, 0.9259, 0.751], ["O", 0.1285, 0.1519, 0.6975], ["Al", 0.3316, 0.8263, 0.6671], ["Al", 0.7366, 0.6765, 0.8951], ["N", 0.6822, 0.8564, 0.6465], ["Al", 0.8615, 0.5171, 0.9402], ["Al", 0.1706, 0.493, 0.6655], ["O", 0.3121, 0.3367, 0.7386], ["N", 0.5419, 0.6481, 0.9037], ["O", 0.8265, 0.3284, 0.915], ["N", 0.2939, 0.3049, 0.9033]]}, "definitions": "The barrier for holes is the channel's valence edge less the insulator's, and that for electrons is the insulator's conduction edge less the channel's. By our own rule, the glass's valence edge passes over one filled level for every 20 anions, which in oxides usually puts it 0.2 to 0.7 eV under the highest, and with nitrogen can put it further. Its conduction edge passes over up to as many empty levels that are spread over fewer than ten atoms.", "run_times": ["r²SCAN and HSE06 on the channel's crystal (8 atoms): 8 s on 16 vCPUs (Intel Xeon).", "melt, quench and vibrations of the glass with PET-MAD, 6 runs (117 atoms): 1,070 to 2,501 s each on 4 vCPUs (AMD EPYC, Intel Xeon).", "r²SCAN relaxation of the glass in the DFT code, 6 runs (117 atoms): 149 to 456 s each on 16 vCPUs (Intel Xeon).", "levels of the glass in the DFT code, once with HSE06 and twice with dielectric-dependent PBE0, 6 runs (117 atoms): 219 to 464 s each on 16 vCPUs (Intel Xeon).", "melt and quench of the insulator on the channel with PET-MAD, 10 runs (291 atoms): 753 to 1,647 s each on 16 vCPUs (AMD EPYC, Intel Xeon).", "r²SCAN relaxation of the stack in the DFT code, 10 runs (387 atoms): 202 to 472 s each on 16 vCPUs (Intel Xeon)."]}